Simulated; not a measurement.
{"formula": "SrMg2AuGe", "space_group": "I4mm", "property": "optical response and colour of a metal", "method": {"name": "r²SCAN", "program": "dft", "known_error": "In our tests on 21 metals, its reflectance near 633 nm missed the measured one by 4 percentage points in the median, but by 19 to 28 in copper, TiN and AuAl₂, and in an earlier test by 38 in VN."}, "notes": ["The spectrum is that of independent particles, without local fields or spin–orbit coupling. The free electrons' damping isn't calculated, but taken as 0.1 eV. The transitions between bands are smeared by 0.1 eV, and their lifetimes, which would smooth peaks and dips, are left out.", "A reflectance is a flat surface's at normal incidence, and the colour is that of its mirror reflection in daylight. They and ε are means over polarisations. The film is free-standing and has that mean ε, and the sunlight is AM1.5G. The sphere is far smaller than the wavelength, and a value for a range is a mean over photon energy.", "r²SCAN puts the filled d bands of Au too high, so any transitions from them begin too low, in a true metal by some tenths of an eV.", "The lowest plasmon is taken as the first energy at which ε₁ rises through zero with an ε₂ under 2, or under 5 if that zero is sharp. The strongest peak of energy loss can lie far higher. Over 8 eV ε₁ often grazes zero, so the plasmon can be many eV wide, and another zero could have counted. Its energy hasn't been tested against measurement."], "values": {"unscreened_plasma_energy_of_free_electrons_eV": 4.62, "least_unscreened_plasma_energy_over_polarisations_eV": 3.9, "polarisation_of_plasmon_and_onset": "along c", "lowest_plasmon_eV": 11.48, "interband_onset_eV": null, "reflectance_percent": {"450 nm": 58, "550 nm": 55, "633 nm": 49, "650 nm": 48}, "permittivity_at_633_nm": {"ε1": 7.7, "ε2": 20}, "interband_ε2": {"0.5 eV": 31, "0.75 eV": 12, "1 eV": 7.8, "1.25 eV": 8.1, "1.5 eV": 12, "2 eV": 21, "3 eV": 11, "5 eV": 4.9}, "colour_CIELAB": {"L*": 79, "a*": -4, "b*": -3, "C*": 5}, "sunlight_absorbed_by_an_opaque_piece_percent": 47, "daylight_through_a_10_nm_film_percent": 21, "width_of_hyperbolic_range_eV": 0.0, "absorption_of_a_small_sphere_in_water_um2_per_um3": {"400 to 700 nm": 16, "700 to 1350 nm": 7.8}, "mean_interband_ε2_from_800_to_2500_nm": 12}, "structure": {"cell": {"a": 4.454, "c": 11.754}, "sites": [["Sr", "2a", 0, 0, 0], ["Mg", "4b", 0, 0.5, 0.2413], ["Au", "2a", 0, 0, 0.3813], ["Ge", "2a", 0, 0, 0.6035]], "relaxed_in": "r²SCAN", "starting_structure": "a calculated one from the Open Quantum Materials Database"}, "ground_state": {"method": "r²SCAN", "program": "dft", "energy_above_hull_meV_per_atom": 8, "magnetic_order": "none"}, "notes_on_the_results": {"notes": ["The free electrons' plasma energy is 4.62 eV (3.9 across c and 5.8 along c). The plasmon is given for light polarised along c, where the crystal conducts best. That polarisation's ε₁ first rises through zero at 1.36 eV, but with an ε₂ of 12 that is too damped to count as a plasmon. The lowest zero that is sharp, or has little loss, is the plasmon at 11.48 eV.", "Up to 8 eV, the mean ε₂ of the transitions between bands has local peaks of 37 at 0.4 eV and 23 at 2.1 eV. For light polarised along c, the ε₂ of the transitions between bands is already over 1 at 0.3 eV, the lowest energy that is looked at, so no onset is given. A clear window, in which it stays under 1 just above the plasmon, is looked for only where the plasmon lies under 5 eV.", "At 633 nm, by axis, ε is 9.5 + 16i across c and 4.1 + 28i along c. Depending on the polarisation, it reflects 45% across c and 57% along c, a contrast of 12 points.", "Between 0.5 and 5 eV, a small sphere of it in water absorbs with its most prominent peak at 1.27 eV, where its cross-section for each volume is 9.6 μm² per μm³ and ε is −4.8 + 9.3i for the polarisation that absorbs most. By 5 eV that cross-section has risen further, to 107. The sphere's plasmon needs ε₁ near −3.5 and a small ε₂.", "From 2.03 eV to 2.47 eV, ε₁ is negative for one polarisation and positive for another, and that is the widest of several such stretches. But to count as hyperbolic it has to be larger in size than ε₂ in both, and no such range is 0.05 eV wide. Within that stretch it comes nearest at 2.16 eV, where ε is 5.8 + 19i across c and −9.4 + 29i along c."]}, "run_times": {"this_property": ["r²SCAN single point with independent-particle optics (5 atoms, 512 k-points, 72 bands, k·p interpolation between the k-points): 52 s on 4 vCPUs (AMD EPYC)."]}}